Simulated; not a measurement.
{"formula": "BaPt2As2", "space_group": "P2_1/m", "property": "relaxed structure and formation energy", "method": {"name": "r²SCAN", "program": "our DFT code", "known_error": "On compounds other than oxides and halides in our tests, it missed measured formation enthalpies by 0.06 eV per atom and volumes by 1.6% on average. Its competing phases and elements may have used any of our builds. Put on one zero, their energies agreed within 0.13 meV per atom in nine of ten, but about one magnetic run in fifty ended in another state."}, "notes": ["A learned potential took the relaxation's first steps, and DFT finished it. No distortion of lower symmetry was looked for, except any that an order of spins or orbitals brings, so the crystal may be unstable against one.", "The values with spin–orbit coupling rest on a further run, with no atom moved. All the others leave it out. In our tests on six compounds, our DFT code and VASP differed by 0.01 eV per atom on average in the coupling's effect on the formation energy.", "The hull is built from a list of measured and predicted phases of these elements, in the same method. Most of those were relaxed by a learned potential and then loosely by DFT, which in a few left the potential's cell as it was.", "In our tests the cohesive energies of 22 transition metals missed by 0.4 eV per atom on average, and a compound carries its elements' errors in proportion.", "The states at the Fermi level are averaged over about 0.1 eV.", "A label such as Pt1 counts that element's sites, in the structure's order.", "The formation energy is relative to bcc Ba, fcc Pt and black As (not its usual form)."], "structure": {"cell": {"a": 4.633, "b": 4.554, "c": 10.035, "beta": 90.28}, "sites": [["Ba", "2e", 0.2455, 0.25, 0.2481], ["Pt", "2e", 0.2502, 0.25, 0.8901], ["Pt", "2e", 0.6973, 0.25, 0.4948], ["As", "2e", 0.2234, 0.25, 0.6219], ["As", "2e", 0.7505, 0.25, -0.0012]], "relaxed_in": "r²SCAN", "before_relaxation": {"source": "a calculated one from the Alexandria database", "space_group": "P2_1/m", "cell": {"a": 4.677, "b": 4.624, "c": 10.031, "beta": 90.22}, "sites": [["Ba", "2e", 0.2455, 0.25, 0.2466], ["Pt", "2e", 0.2499, 0.25, 0.8894], ["Pt", "2e", 0.7001, 0.25, 0.4958], ["As", "2e", 0.2212, 0.25, 0.6203], ["As", "2e", 0.7497, 0.25, 0.0002]]}}, "values": {"formation_energy_eV_per_atom": -0.852, "energy_above_hull_meV_per_atom": 63, "cohesive_energy_eV_per_atom": 4.68, "band_gap_eV": 0.0, "states_at_fermi_level_per_eV_per_atom": 0.56, "unenhanced_sommerfeld_coefficient_mJ_per_K2_per_mol_of_atoms": 1.32, "density_g_per_cm3": 10.63, "volume_Å3_per_atom": 21.17, "magnetic_order": "none", "formation_energy_with_spin_orbit_eV_per_atom": -0.83, "band_gap_with_spin_orbit_eV": 0.0, "states_at_fermi_level_with_spin_orbit_per_eV_per_atom": 0.56, "dimensions_of_bonding": 3, "is_polar": false, "nearest_neighbours_Å": {"Pt–As": 2.53, "Ba–Pt": 3.23}, "neighbours": {"Ba": "9 Pt at 3.23 to 3.59 Å and 8 As at 3.37 to 3.59 Å [1 more As at 3.75 Å]", "Pt1": "5 As (2 at 2.53, 2 at 2.56 and 1 at 2.69 Å) and 5 Ba (2 at 3.51, 2 at 3.55 and 1 at 3.59 Å) [distorted PtAs₅ square pyramid]", "Pt2": "4 As (1 at 2.54, 2 at 2.59 and 1 at 2.75 Å), 2 Pt at 2.92 Å and 4 Ba (1 at 3.23, 2 at 3.45 and 1 at 3.55 Å)", "As1": "5 Pt at 2.54 to 2.75 Å and 4 Ba (2 at 3.41 and 2 at 3.59 Å)", "As2": "4 Pt (2 at 2.53 and 2 at 2.56 Å) and 4 Ba (2 at 3.37, 1 at 3.39 and 1 at 3.43 Å)"}, "lowest_mixture_of_other_formulas": [{"formula": "BaPt4As6", "space_group": "C2/c", "share_of_atoms": 0.467, "formation_energy_eV_per_atom": -0.776, "structure_is_from": "the Materials Project"}, {"formula": "BaPtAs", "space_group": "P2_13", "share_of_atoms": 0.4, "formation_energy_eV_per_atom": -1.157, "structure_is_from": "the Materials Project"}, {"formula": "Ba2Pt8As", "space_group": "Amm2", "share_of_atoms": 0.133, "formation_energy_eV_per_atom": -0.677, "structure_is_by_analogy": true}], "energy_above_that_mixture_meV_per_atom": 63}, "notes_on_the_results": {"notes": ["Through its 8 As, Ba shares faces with 4 Ba and 5 Pt, edges with 4 Ba and 4 Pt, and corners with 4 Ba and 12 Pt. Through its 5 As, Pt1 shares faces with 5 Ba, edges with 4 Pt, and corners with 4 Ba and 8 Pt (Pt–As–Pt 117 to 130°). Through its 4 As, Pt2 shares edges with 4 Ba and 4 Pt, and corners with 8 Ba and 8 Pt (Pt–As–Pt 117 to 123°).", "Another structure of this formula, one built by analogy with a form of BaPd₂As₂, in space group I4/mmm, lies 8 meV per atom below the crystal. That structure has a formation energy of −0.860 eV per atom and 21.1 Å³ per atom, and is listed with 10 atoms in its primitive cell. On its own mesh of k-points, that structure's gap is zero in r²SCAN.", "No lower state came from starting with parallel or opposed spins."]}, "run_times": {"relaxation_and_ground_state": ["The learned potential PET-MAD, first guess at the structure, which DFT may not use (10 atoms): 10 s on 4 vCPUs (AMD EPYC).", "Our DFT code, r²SCAN single point, 4 runs (10 atoms): from 15 s (50 k-points, spin-polarised) to 20 s (192 k-points, light settings) on 4 vCPUs, summing to 65 s.", "Our DFT code, r²SCAN single point, 9 runs: from 9 s (10 atoms, 168 k-points, spin-polarised, light settings) to 39 s (20 atoms, 96 k-points, spin-polarised, light settings) on 16 vCPUs (AMD EPYC), summing to 2.8 min.", "Our DFT code, r²SCAN relaxation (10 atoms, 180 k-points, 6 steps): 18 s on 16 vCPUs (AMD EPYC).", "Our DFT code, r²SCAN single point with band energies (10 atoms, 200 k-points, bands at 303 k-points): 24 s on 16 vCPUs (AMD EPYC).", "Our DFT code, r²SCAN single point with density of states (10 atoms, 96 k-points, 768-point k-mesh for the density of states): 19 s on 16 vCPUs (AMD EPYC).", "Our DFT code, r²SCAN+SOC single point with density of states (10 atoms, 96 k-points, 768-point k-mesh for the density of states): 59 s on 16 vCPUs (AMD EPYC).", "Together these used 82 vCPU-minutes."]}}